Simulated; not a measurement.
{"formula": "La5Ge6", "space_group": "Cmmm", "property": "barrier to an atom's migration", "of": {"atom": "Ge", "mechanism": "interstitial", "path": "the easiest"}, "method": {"name": "r²SCAN in a supercell, on paths from nudged elastic bands in the learned potential PET-OMat", "program": "The DFT code, with UPET 0.3.1 and ASE 3.30 for the paths", "known_error": ""}, "notes": ["The barrier is the least energy, above the lowest form of one isolated interstitial, at which the hops that were found join into an endless path. The energy to make the interstitial, its binding to other defects, and zero-point motion are left out.", "The supercell has 99 atoms and repeats every 12.4 Å, with the crystal's lattice held. The interstitial is neutral, since the crystal is a metal.", "The potential's own figures, the hops' lengths and the size corrections come from structures that the learned potential PET-OMat relaxed and DFT didn't. The potential was trained on PBE.", "Each energy has its own size correction, for the strain between the defect and its periodic copies, which the potential finds in a cell of 297 atoms.", "PET-OMat takes no spins as input, and learned mostly from parallel ones.", "An element's sites are numbered in the order in which the structure lists them.", "The search follows a limited number of forms and hops, and can miss a lower path.", "Fixed settings of the search for hops, unless a run says otherwise: BFGS relaxes the defect's forms to 0.015 eV/Å or for 150 steps, whichever comes first. Each hop is first relaxed halfway along, in up to 5 of the roomiest ways past the atoms in between. Only hops that may bear on a barrier, and a few more, get a band, by one of those ways. Another way gets one only if its middle lies below that band's top, so a lower way can be missed. A band starts with 5 to 9 images between its ends, and has springs of 1 eV/Å² and the improved tangent. FIRE moves it to 0.3 eV/Å or for 25 steps, and then, with its top image climbing and looser limits for the others, to 0.04 eV/Å or for 80 steps. A band that passes a resting place is split there. A top image that hasn't settled is then moved on its own, by BFGS. A hop is given up if its ends relax to other places, if over 0.12 eV/Å is left on its top image, or if an atom jumps over 2.2 Å between images. In a larger cell BFGS relaxes each form and saddle to 0.01 eV/Å or for 110 steps, with a saddle kept from moving along its unstable mode, or along its band if none is found. It counts as lost there if its fastest atom's distance to one of its 4 nearest neighbours changes by over 0.3 Å. Any band still running 120 minutes into the search is stopped, and so is any relaxation at 180 minutes.", "Fixed settings of the denser bands in PET-OMat: up to 12 hops that still have no saddle, and may decide the easiest path or the barrier that was asked for, get such bands from two starts, and keep the lower. Those have 7 to 35 images between their ends, whatever number the run has set, and springs of 5 eV/Å². FIRE moves them whole for up to 250 steps, and only then do their top images climb, by BFGS. They are given up 220 minutes into the search, and in this potential the search's other two limits on time are 180 minutes longer than usual.", "Fixed settings of DFT's correction of a hop: it takes up to 10 quasi-Newton steps, which start from the potential's force constants and move no atom over 0.2 Å. They end once the next is predicted to change the energy by under 0.02 eV, or 0.06 after the last that is allowed, and that change is added. A saddle whose first forces reach 0.15 eV/Å (rms) is also tested by a step off it, if any step is left."], "caution": "The crystal's structure or ground state is in some doubt; see the notes after the results.", "structure": {"cell": {"a": 4.139, "b": 30.222, "c": 4.603}, "sites": [["La", "2a", 0, 0, 0], ["La", "4i", 0, 0.3874, 0], ["La", "4j", 0, 0.1974, 0.5], ["Ge", "4i", 0, 0.2784, 0], ["Ge", "4j", 0, 0.0938, 0.5], ["Ge", "4j", 0, 0.4587, 0.5]], "relaxed_in": "r²SCAN", "starting_structure": "a calculated one from the Alexandria database"}, "values": {"barrier_eV": 0.21, "path_crosses_the_crystal": "along a", "hops_calculated_in_DFT": [{"between": "form A and form A", "atoms_move_by_Å": [2.11, 2.1, 1.13, 1.13], "saddle_above_the_lowest_form_eV": 0.21}], "neighbours_of_the_atom_that_moves_farthest": {"at_the_limiting_saddle": "3 Ge at 2.43 to 2.76 Å, 1 more Ge at 2.89 Å and 4 La at 3.02 to 3.15 Å", "nearest_other_atom_there": "Ge at 4.02 Å"}, "size_correction_in_the_barrier_eV": 0.0, "by_the_learned_potential_alone": {"barrier_eV": 0.14, "energies_along_the_limiting_hop_without_size_correction_eV": [0.0, 0.04, 0.1, 0.14, 0.1, 0.05, 0.0], "limiting_hop_bows_by_Å": 0.0}}, "ground_state": {"method": "r²SCAN", "program": "dft", "energy_above_hull_meV_per_atom": 33, "magnetic_order": "ferromagnetic", "kind_of_order_is_decided_in_this_method": false}, "notes_on_the_results": {"notes": ["As the potential relaxes it, without DFT, the interstitial can rest in several forms. Form A is a pair of Ge atoms 2.32 Å apart, in place of one on a site of Ge2. Form B, which is 0.45 eV higher, is a pair of Ge atoms 2.33 Å apart, in place of one on a site of Ge1. Form C, which is 0.61 eV higher, is at (0.50, 0.33, 0.00), with 2 Ge at 2.60 Å and 4 La at 2.80 Å. Form D, which is 0.73 eV higher, is at (0.50, 0.15, 0.50), with 2 Ge at 2.58 Å and 4 La at 2.79 Å.", "The supercell's net moment is 4.1 μB with the interstitial at rest, and 2.8 at the saddle. Each was started from one pattern of spins, and other states of the spins or orbitals, which weren't searched, could shift the barrier.", "On the potential's interstitial and saddle, r²SCAN found forces of 0.09 eV/Å (rms). Relaxing them in r²SCAN moved atoms by up to 0.15 Å. That took 1 step for the interstitial and 1 step for the saddle.", "Of 23 candidate hops, the potential has a finished band for 18. The search dropped 3 of the 23 beforehand, for lying over about 5 eV halfway or for sliding to another resting place. With no correction for the cell's size, it has the limiting hop's top at 0.14 eV. The lowest hops that this calculation left to the potential are one from form B to form C, in which 2 atoms move together, by 2.01 and 0.93 Å, with its top at 0.81 eV; one from form A to form D, in which 2 atoms move together, by 2.12 and 1.20 Å, at 0.90 eV; one from form B to form C, in which 2 atoms move together, by 2.41 and 1.40 Å, at 1.06 eV. Those with no finished band include one from form B to form C, in which 3 atoms move, by 2.63, 2.20 and 1.40 Å, whose roughly relaxed middle lies at 0.84 eV.", "By the potential alone, on structures that it relaxed and with its size corrections, joining hops into one network in the ac plane takes 1.1 eV more than its own easiest path. The search sought no hop to a further resting place, which the potential alone puts 0.80 eV above the lowest form in the cell of 99 atoms. That is below the potential's own top for that network's highest hop, so a path by way of it might be lower.", "Joining hops into one network in all three directions takes 1.89 eV, by a calculation that rests partly on structures which only the potential relaxed.", "In the supercell the potential has 0.14 eV for the saddle that limits its own easiest path, and on the same structures, with no atom moved, a second potential, MACE-MPA-0, has 0.19 eV.", "The remaining notes are on the crystal's structure and ground state.", "The magnetic order is undecided, since the lowest states are too close to rank with confidence. DFT often gives a metal weak moments that the real one lacks, so this one's may not be real."]}, "run_times": {"this_property": ["The learned potential PET-OMat, relaxations and nudged elastic bands for an interstitial's hops, then single points of the smaller cell in MACE-MPA-0 (100 atoms, at least 18 paths, minima and saddles relaxed again with 298 atoms): 36 min on 16 vCPUs (Intel Xeon).", "The learned potential PET-OMat, finite-difference Hessian to precondition DFT's steps, 2 runs (100 atoms): 61 to 64 s each on 4 vCPUs (Intel Xeon).", "r²SCAN single point, 4 runs (100 atoms, 24 k-points, spin-polarised): 14 to 16 min each on 16 vCPUs (AMD EPYC), summing to 60 min.", "Together these used 26 vCPU-hours."]}}